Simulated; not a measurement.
{"formula": "RaNbO3", "space_group": "Pm-3m", "property": "relaxed structure and formation energy", "method": {"name": "r²SCAN", "program": "dft", "known_error": "On oxides and halides in our tests, it missed measured formation enthalpies by 0.07 eV per atom and volumes by 1% on average."}, "notes": ["A learned potential took the relaxation's first steps, and DFT finished it. No distortion of lower symmetry was looked for, except any that an order of spins or orbitals brings, so the crystal may be unstable against one.", "The values with spin–orbit coupling rest on a further run, with no atom moved. All the others leave it out.", "The hull is built from a list of measured and predicted phases of these elements, in the same method. Most of those were relaxed by a learned potential and then loosely by DFT, which in a few left the potential's cell as it was.", "In our tests the cohesive energies of 22 transition metals missed by 0.4 eV per atom on average, and a compound carries its elements' errors in proportion.", "The states at the Fermi level are averaged over about 0.1 eV.", "The formation energy is relative to bcc Ra, bcc Nb and O₂ molecules.", "Our list of phases has no other structure of this formula, so none was compared.", "Nearly all the compounds of Ra from which the hull is built are copies of like elements' compounds, so a missing competing phase is likelier than usual.", "Radium has no stable isotope, so this crystal is radioactive."], "structure": {"cell": {"a": 4.145}, "sites": [["Ra", "1a", 0, 0, 0], ["Nb", "1b", 0.5, 0.5, 0.5], ["O", "3c", 0, 0.5, 0.5]], "relaxed_in": "r²SCAN", "before_relaxation": {"source": "a guess, made by putting other elements into another crystal's structure, with its cell estimated from like compounds, by learned potentials and a fit to DFT's volumes", "space_group": "Pm-3m", "cell": {"a": 4.166}, "sites": [["Ra", "1a", 0, 0, 0], ["Nb", "1b", 0.5, 0.5, 0.5], ["O", "3c", 0, 0.5, 0.5]]}}, "values": {"formation_energy_eV_per_atom": -3.014, "energy_above_hull_meV_per_atom": 0, "cohesive_energy_eV_per_atom": 6.3, "band_gap_eV": 0.0, "states_at_fermi_level_per_eV_per_atom": 0.26, "unenhanced_sommerfeld_coefficient_mJ_per_K2_per_mol_of_atoms": 0.61, "density_g_per_cm3": 8.56, "volume_Å3_per_atom": 14.24, "magnetic_order": "none", "formation_energy_with_spin_orbit_eV_per_atom": -3.012, "band_gap_with_spin_orbit_eV": 0.0, "states_at_fermi_level_with_spin_orbit_per_eV_per_atom": 0.26, "dimensions_of_bonding": 3, "is_polar": false, "nearest_neighbours_Å": {"Nb–O": 2.07, "Ra–O": 2.93}, "neighbours": {"Ra": "12 O at 2.93 Å [RaO₁₂ cuboctahedron]", "Nb": "6 O at 2.07 Å [NbO₆ octahedron]", "O": "2 Nb at 2.07 Å (180° apart) and 4 Ra at 2.93 Å"}, "shortest_distances_of_other_pairs_Å": {"Ra–Nb": 3.59}, "lowest_mixture_of_other_formulas": [{"formula": "Ra3Nb2O8", "space_group": "R-3m", "share_of_atoms": 0.709, "formation_energy_eV_per_atom": -3.097, "structure_is_by_analogy": true}, {"formula": "Ra2Nb5O9", "space_group": "P4/mmm", "share_of_atoms": 0.291, "formation_energy_eV_per_atom": -2.764, "structure_is_by_analogy": true}], "energy_above_that_mixture_meV_per_atom": -14}, "notes_on_the_results": {"notes": ["Through its 12 O, Ra shares faces with 6 Ra and 8 Nb, and corners with 12 Ra. Through its 6 O, Nb shares faces with 8 Ra, and corners with 6 Nb (Nb–O–Nb 180°).", "The relaxed crystal is itself among the listed phases, one built by analogy with a form of BaNbO₃.", "No lower state came from starting with parallel or opposed spins."]}, "run_times": {"relaxation_and_ground_state": ["The learned potential PET-MAD, first guess at the structure, which DFT may not use (5 atoms): 12 s on 4 vCPUs (AMD EPYC).", "r²SCAN single point, 9 runs: from 2 s (5 atoms, 256 k-points, light settings) to 50 s (10 atoms, 128 k-points, spin-polarised, light settings) on 4 vCPUs (Intel Xeon), summing to 2.2 min.", "r²SCAN relaxation (5 atoms, 500 k-points, 4 steps): 15 s on 4 vCPUs (Intel Xeon).", "r²SCAN single point with band energies (5 atoms, 686 k-points, bands at 118 k-points): 11 s on 4 vCPUs (Intel Xeon).", "r²SCAN single point with density of states (5 atoms, 256 k-points, 2,048-point k-mesh for the density of states): 9 s on 4 vCPUs (Intel Xeon).", "r²SCAN+SOC single point with density of states (5 atoms, 256 k-points, 2,048-point k-mesh for the density of states): 42 s on 4 vCPUs (Intel Xeon).", "Together these used 15 vCPU-minutes."]}}